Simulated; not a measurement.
{"property": "adsorption energy", "adsorbate": "CH3", "adsorbate_name": "methyl radical", "adsorbate_formula": "CH3", "surface": "bare anatase TiO₂(101)", "series": ["Adsorption of CHx on bare anatase TiO₂(101), changing the number of H", "Adsorption of the radicals CH3, NH2, OH and F on bare anatase TiO₂(101), changing the element", "Adsorption of CH3 on bare oxides, changing the oxide"], "definition": "The energy of the slab with one adsorbate, less those of the relaxed clean slab and the free adsorbate, so that a negative one means binding. It has no zero-point, thermal or spin–orbit term.", "method": "Plane-wave PAW DFT, with a dipole correction and Gaussian smearing of 0.01 eV, extrapolated to none. r²SCAN+rVV10 relaxed the slabs at a cutoff of 570 eV with the Γ point. rev-vdW-DF2, RPBE-D3 and HSE06-D3 are self-consistent single points on those structures, at 510 eV. D3 is the dftd3 library's, with zero damping for RPBE and Becke–Johnson damping for HSE06. The free adsorbate is in a box, at Γ. The DFT code's cutoffs are the middle of a smooth edge, and its single points have its search for lower electronic states. Its runs with the adsorbate are spin-polarised, with the total moment held. This state may have a partly filled band, so it and the clean slab also had single points with a Γ-centred 3×3 mesh, with a free moment, which ended at 0.1 μB. Those raise its energy in r²SCAN+rVV10 by 0.06 eV (5% of the first value), and give the values here. The structures were relaxed on the first mesh, from which the levels, moments and other properties come too.", "slab": "The slab was cut from the bulk crystal, with 4 corrugated layers, of which the lowest is held. Its back is bare and relaxed. Its cell has 96 O and 48 Ti, and one adsorbate on one side, which is 0.86 per nm².", "search": "The learned potential PET-MAD with D3 proposed poses from 80 starts and 48 further moves. DFT took a few steps in 6 trials, and went on to relax 3. The search was for the whole molecule, and didn't look for its reactions, whose products may lie much lower. Starts were put in contact, so a barrier may lie between the gas and a structure here.", "known_errors": "Against 25 measured energies of small molecules on bare MgO, TiO₂ and ZnO, r²SCAN+rVV10 passed our check. It missed them by 0.12 eV on average (20% of their mean), always binding too strongly, and changes between like cases by 0.08 eV (23%). The other methods' errors in the energies were 9% in rev-vdW-DF2, 17% in RPBE-D3, 24% in HSE06-D3 and 19% in ωB97M-V. None of those adsorbates was a radical or a reactive fragment, so this case counts as unchecked. In 76 adsorptions of molecules on silicon and, less often, its oxide and nitride, mostly weak ones, the mean differences from our values corrected to CCSD(T) were 8% (0.05 eV) for r²SCAN+rVV10, 10% for rev-vdW-DF2, 12% for ωB97M-V, 15% for RPBE-D3 and 17% for HSE06-D3. In 70 random cases, two searches that were at least as thorough as this one differed by over 0.05 eV in five (by up to 1.2 eV, or about 50%), and in a sixth only one of them found a minimum with the molecule whole. So a lower structure is missed in a few per cent or more. In 25 cases, 1.3 to 2 times the area moved the energy by 0.02 eV on average (1%), and 0.19 at most. In 27 cases on nine crystalline faces, a slab half as thick again moved it by 0.01 eV on average (1%) and 0.08 at most, but on rutile TiO₂(110) the thickness moved it by up to 0.3 eV (12%).", "doubts": ["Some of these results are doubtful; see the notes after them."], "adsorption_energy_eV": {"r²SCAN+rVV10": -1.27, "rev-vdW-DF2": -1.52, "RPBE-D3": -1.33, "HSE06-D3": null}, "why_null": {"HSE06-D3": "It was run only on the first mesh, which is too coarse for this state."}, "agreement": "The 3 functionals agree on the sign. They span 0.25 eV, or 20% of r²SCAN+rVV10's value.", "energy_from_the_free_adsorbate_on_the_first_mesh_which_is_too_coarse_eV": {"r²SCAN+rVV10": -1.33, "rev-vdW-DF2": -1.57, "RPBE-D3": -1.39, "HSE06-D3": -1.3}, "in_r²SCAN+rVV10": {"geometry": {"about": "A bond here is a distance within 0.4 Å of the sum of two covalent radii, or 0.3 Å with H.", "binding": "Its C is bonded to 1 O of the surface.", "bonds_to_the_surface": {"adsorbate C (which had bonds to 3 H) to surface O (which had bonds to 2 Ti)": {"ang": [1.42], "bond_index_ICOBI": [0.94]}}, "height_of_its_lowest_C_over_the_outermost_O_ang": 1.32, "its_most_changed_bonds_free_and_adsorbed_ang": {"C–H": [[1.078, 1.093], [1.078, 1.092], [1.078, 1.092]]}, "angles_free_and_adsorbed_deg": {"at its bonded C": [[120.0, 120.0, 120.0], [108.7, 109.6, 110.1]]}, "largest_move_in_the_slab_but_for_H_ang": {"Ti": 0.19}, "shortest_distance_to_its_periodic_images_ang": 8.55}, "parts_of_the_energy_on_the_first_mesh_eV": {"straining_the_slab": 1.24, "straining_the_adsorbate": 0.31, "joining_the_two_in_those_shapes": -2.88}, "rVV10's_term_within_the_whole_eV": -0.14, "bader_charges_e": {"net_on_the_adsorbate's_atoms": 0.62, "at_its_closest_bonds_before_and_after": {"adsorbate C (which had bonds to 3 H)": [-0.1, 0.52], "surface O (which had bonds to 2 Ti)": [-1.04, -1.19]}}, "dipole_of_the_free_adsorbate_debye": 0.0, "shift_of_the_vacuum_level_on_adsorption_eV": -0.75, "moments_muB": {"free_adsorbate": 1.0, "clean_slab": 0.0, "slab_with_the_adsorbate": 1.0, "of_which_on_the_adsorbate_by_hirshfeld": 0.0, "largest_on_an_atom_of_the_slab": {"Ti": 0.06}}, "vibrations": {"about": "Harmonic and unscaled. The slab is fixed but for atoms bonded to the adsorbate (unless 6.5 or more times as heavy as their partner), so some modes are partly the slab's. The zero-point change is with all of it fixed. The adsorbed list has only modes with over 12% of their kinetic energy on the adsorbate. Modes against the surface are rough, and those under 100 cm⁻¹ aren't listed.", "free_per_cm": [3295, 3294, 3111, 1401, 1401, 552], "adsorbed_per_cm": [3090, 3088, 3003, 1493, 1484, 1463, 1186, 1167, 1061, 422, 308, 256, 137], "change_of_zero_point_energy_on_adsorption_eV": 0.24}, "structure": {"about": "In Å, from the slab's nearest atom, with z along the outward normal.", "cell_ang": [[11.325, 0.0, 0.0], [0.0, 10.247, 0.0], [0.0, 0.0, 30.0]], "adsorbate": ["C 0.55 0.38 1.26", "H 0.13 1.34 1.56", "H 1.64 0.45 1.18", "H 0.29 -0.37 2.01"], "nearest_atoms_of_the_slab": ["O 0.00 0.00 0.00", "O 3.72 0.03 -0.07", "O 1.83 1.58 -1.43", "O -0.05 3.05 -0.75", "Ti -0.07 -1.65 -1.01", "Ti -0.04 1.30 -1.66", "O 1.82 -2.07 -0.73", "Ti 3.74 1.21 -1.51", "Ti 3.73 -1.56 -0.94", "O -1.93 1.58 -1.44", "Ti 1.86 3.57 -0.94", "O 3.72 3.05 -0.74", "O -0.09 -0.60 -2.43"]}}, "orbital_levels_from_the_vacuum_eV": {"about": "A thin slab's edges differ from a thick crystal's, and may be those of either face. An empty level within 1.2 eV of the vacuum is left out.", "r²SCAN+rVV10": {"clean_slab_over_the_whole_zone": {"highest_filled": -7.73, "lowest_empty": -4.96}, "free_adsorbate": {"highest_filled": -5.86, "lowest_empty": -2.01}, "clean_slab_on_the_mesh": {"highest_filled": -7.85, "lowest_empty": -4.96}, "with_the_adsorbate_on_the_mesh": {"highest_filled": -4.37, "lowest_empty": -4.26, "shares_of_those_on_the_adsorbate": [0.0, 0.0]}}, "HSE06": {"clean_slab_over_the_whole_zone": {"highest_filled": -8.46, "lowest_empty": -4.55}, "free_adsorbate": {"highest_filled": -6.41, "lowest_empty": -2.01}, "clean_slab_on_the_mesh": {"highest_filled": -8.58, "lowest_empty": -4.55}, "with_the_adsorbate_on_the_mesh": {"highest_filled": -4.12, "lowest_empty": -3.82, "shares_of_those_on_the_adsorbate": [0.0, 0.0]}}}, "notes_on_the_results": {"doubts": ["In HSE06, the DFT code gave the warning gap_may_close for the slab with the adsorbate.", "Its unpaired spin is spread over the slab in r²SCAN+rVV10. A self-trapped state, which could be lower, above all in a hybrid, wasn't searched for.", "With the adsorbate the slab has little or no gap in r²SCAN+rVV10, so the energy may depend more than usual on the cell, the mesh and the functional."]}, "runs_below": "They are those on the slab with its adsorbate, and any that ran out of memory. The references' had like inputs, and are left out with their warnings. The first steps were stopped after six on purpose, which the DFT code can call a failure.", "run_times": ["search for poses with the learned potential PET-MAD-S 1.6.0 and D3 (148 atoms): 1,456 s on 16 vCPUs (AMD EPYC).", "r²SCAN+rVV10 first steps from several poses in the DFT code, 2 runs (148 atoms): 868 to 2,683 s each on 8 vCPUs (Intel Xeon).", "r²SCAN+rVV10 relaxation, 3 runs (148 atoms): 204 to 550 s each on 8 vCPUs (AMD EPYC, Intel Xeon).", "r²SCAN+rVV10 forces at displaced structures, for vibrations, in the DFT code (148 atoms): 3,844 s on 8 vCPUs (AMD EPYC).", "r²SCAN+rVV10 single point (148 atoms): 392 s on 8 vCPUs (AMD EPYC).", "rev-vdW-DF2 and RPBE single points (148 atoms): 431 s on 8 vCPUs (Intel Xeon).", "run in the DFT code that needed more memory: 1,721 s on 8 vCPUs (Intel Xeon).", "HSE06 single point (148 atoms): 2,509 s on 16 vCPUs (Intel Xeon).", "r²SCAN+rVV10 single point (148 atoms): 412 s on 32 vCPUs (AMD EPYC).", "rev-vdW-DF2 single point (148 atoms): 229 s on 32 vCPUs (Intel Xeon).", "RPBE single point (148 atoms): 380 s on 32 vCPUs (Intel Xeon)."]}